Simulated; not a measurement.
{"formula": "Ce2GeCl2", "space_group": "P-3m1", "property": "orbital make-up of the electronic states", "method": {"name": "r²SCAN+rVV10, with Löwdin's projections of the states", "program": "our DFT code", "known_error": "In our tests on 61 crystals, our DFT code and VASP agreed within 0.05 eV on a centre and 1 point on a share nine times in ten, but another choice of orbitals often changes a share by 10 to 60% of itself, and typically moves a centre by 0.1 eV, or by 0.3 for an early metal's d and 0.7 for a metal's p."}, "notes": ["Our DFT code projects the states on free atoms' orbitals, made orthogonal by Löwdin's method, and our own script averages over energy, so counts and shares are approximate.", "The remaining notes are on the crystal's structure and ground state.", "r²SCAN leaves the 4f electron of trivalent Ce at the Fermi level, which can make an insulator a metal. A partly filled 4f shell has several states in r²SCAN, and a calculation can end in one that is up to 0.1 eV per atom above the lowest.", "Beside the open 4f shell of trivalent Ce, Eu or Yb, the gap in r²SCAN+rVV10 usually opens at the 4f levels, and was 4 to 8 times too narrow in our tests on five oxides.", "r²SCAN+rVV10 can choose the wrong magnetic order, or give one to a crystal that really has none."], "caution": "The crystal's structure or ground state is in some doubt; see the notes after the results.", "structure": {"cell": {"a": 4.352, "c": 8.748}, "sites": [["Ce", "2d", "1/3", "2/3", 0.1932], ["Ge", "1a", 0, 0, 0], ["Cl", "2d", "1/3", "2/3", 0.6379]], "relaxed_in": "r²SCAN+rVV10", "starting_structure": "a calculated one, made by putting other elements into a structure from the Materials Project or the Crystallography Open Database and relaxing it with the learned potential PET-OMat"}, "values": {"filled_shells": null, "shares_of_the_band_edges_percent": null}, "ground_state": {"method": "r²SCAN+rVV10", "program": "our DFT code", "energy_above_hull_meV_per_atom": 0, "magnetic_order": "ferromagnetic", "kind_of_order_is_decided_in_this_method": false}, "notes_on_the_results": {"notes": ["A run for this analysis departs from the ground state's: the energy differs by over 25 meV per atom and the gap between the same k-points is 0.05 eV in place of 0.18. So one of the two isn't converged, or they are in different states. For that reason its figures, which follow, don't count as the crystal's values. Filled states per atom, of the shells that this analysis covers, with their centre, and in brackets their mean energies around the 10% and the 90% mark: Ce 5d, 1.7 electrons at −2.92 eV (−7.12 to −0.82); Ce 4f, 1.2 electrons at −0.18 eV (−1.73 to 0.00); Ge 4s, 1.4 electrons at −7.63 eV (−7.87 to −6.71); Ge 4p, 3.1 electrons at −1.33 eV (−1.76 to −0.84); Cl 3p, 5.4 electrons at −5.51 eV (−6.17 to −4.87). Energies are from the valence-band top, and states are counted down to −12 eV, or −17 for Ce 5d, Ge 4s, Ge 4p and Cl 3p. A shell may have gaps between its marks, and a little weight in a distant band can pull either one far out. The d shell of Ce is wide enough to take in part of its neighbours' states, so its count can be too high.", "A run for this analysis departs from the ground state's: the energy differs by over 25 meV per atom and the gap between the same k-points is 0.05 eV in place of 0.18. So one of the two isn't converged, or they are in different states. For that reason its figures, which follow, don't count as the crystal's values. States within 0.3 eV of the valence-band top: 94% Ce 4f and 5% Ce 5d. The highest filled state itself is 99% Ce 4f. The d shell of Ce is wide enough to take in part of its neighbours' states, so its share can be too high. States within 0.3 eV of the conduction-band bottom: 86% Ce 4f, 12% Ce 5d, 1% Cl 3p and 1% Ge 4p. The lowest empty state itself is 99% Ce 4f and 1% Ce 5d. The analysis covers only Ce 5d, Ce 4f, Ge 4s, Ge 4p and Cl 3p, so any other shell, such as the s of Ce, counts among the other orbitals, however large its part. The other spin's edge lies 0.32 eV below the top and 0.22 eV above the bottom. The top and the bottom have the same spin.", "The remaining notes are on the crystal's structure and ground state.", "The magnetic order is undecided, since the states that were compared may fill their orbitals differently."]}, "run_times": {"this_property": ["Our DFT code, r²SCAN+rVV10 single point with density of states, 2 runs (5 atoms, 1,575-point k-mesh for the density of states, spin-polarised): 18 s (256 k-points) and 38 s (605 k-points) on 16 vCPUs."]}}